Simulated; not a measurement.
{"formula": "SrRu4Ge6", "space_group": "I-42m", "property": "plasma frequency and Fermi velocity", "method": {"name": "r²SCAN", "program": "The DFT code and BoltzTraP2 26.3.1", "known_error": "In our tests on 28 metals, its plasma frequencies missed the measured ones by 13% in the median and were mostly too high, most of all in the magnets Fe and FeSn, at 1.7 and 2.6 times the measured."}, "notes": ["BoltzTraP2 interpolated the bands from 641 irreducible k-points. The sums over the Fermi surface are at 300 K, without spin–orbit coupling. The plasma frequency is Drude's, unscreened. All electrons are taken to have one mean free path λ, which isn't calculated. Correlations that make electrons heavier are left out."], "caution": "Some of these results are doubtful; see the notes after them.", "values": {"plasma_frequency_eV": 0.94, "rms_fermi_velocity_1e5_m_per_s": 1.59, "resistivity_times_mean_free_path_1e-16_ohm_m2": 96.7, "lowest_plasma_frequency_eV": 0.86, "highest_plasma_frequency_eV": 1.09, "resistivity_times_mean_free_path_along_best_axis_1e-16_ohm_m2": 75.2, "resistivity_times_mean_free_path_along_worst_axis_1e-16_ohm_m2": 113}, "structure": {"cell": {"a": 6.565, "c": 9.111}, "sites": [["Sr", "2a", 0, 0, 0], ["Ru", "8i", 0.1656, 0.1656, 0.4101], ["Ge", "4c", 0, 0.5, 0], ["Ge", "8i", 0.1834, 0.1834, 0.6992]], "relaxed_in": "r²SCAN", "starting_structure": "a calculated one from the Open Quantum Materials Database"}, "ground_state": {"method": "r²SCAN", "program": "dft", "energy_above_hull_meV_per_atom": 106, "magnetic_order": "none"}, "notes_on_the_results": {"notes": ["The plasma frequency is 0.86 eV in the ab plane and 1.09 along c, with a root mean square of 0.94. On their own k-mesh, these sums have 0.24 states per eV and atom at the Fermi level.", "The resistivity times λ is 113 × 10⁻¹⁶ Ω m² in the ab plane and 75.2 along c, with a harmonic mean of 96.7.", "In this method it has few carriers, whose number rests on a slight overlap of the bands, so these figures are only rough."]}, "run_times": {"this_property": ["r²SCAN single point with band energies (11 atoms, 6×6×6 k-mesh, bands at 40 k-points): 22 s on 4 vCPUs (Intel Xeon).", "r²SCAN single point with band energies, 6 runs (11 atoms, 6×6×6 k-mesh): from 30 s (bands at 244 k-points) to 87 s (bands at 641 k-points) on 16 vCPUs, summing to 5.0 min.", "BoltzTraP2, band interpolation and Boltzmann transport, 4 runs (11 atoms, 4 bands): from 3 s (40 irreducible k-points) to 6 s (641 irreducible k-points) on 4 vCPUs (AMD EPYC), summing to 15 s.", "Together these used 82 vCPU-minutes."]}}